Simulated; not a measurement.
{"formula": "Co2VGa", "space_group": "Fm-3m", "property": "surface energy and work function", "of": {"face": "(1 1 1)", "terminations": ["half a plane of Co, with V at 0.83 Å beneath it as cut", "half a plane of Co, with Ga at 0.82 Å beneath it as cut"]}, "method": {"name": "r²SCAN on a slab", "program": "dft", "known_error": "In our r²SCAN tests on four faces of Fe and Ni, work functions were 0.25 to 1.0 eV too low, and Fe's mean surface energy matched measurement; other magnets' are untested."}, "notes": ["Those differ slightly, which adds to the error of any difference between the runs, and can by itself fail a check.", "The surface stress is rough: in our test on one face of a metal, it went from 0.8 to 1.9 N/m with the mesh and the thickness.", "The moments are sizes, for each element's outermost atoms, however deep those lie. Each is within a sphere whose radius is about 0.4 of its atom's shortest bond, so a change in that bond at the face changes the value by that alone.", "The cut leaves half of one plane on each side, and a face that ends in a whole plane can have very different values.", "The cut breaks 21.2 Co–Co (2.86 Å), 21.2 Co–Ga (2.48 Å), 21.2 Co–V (2.48 Å) and 21.2 V–Ga (2.86 Å) bonds per nm², for the two new faces together.", "The slab's two sides differ, so its energy and stress are their means, and any pair of numbers is in the order of the terminations.", "The slab is bare and stoichiometric. A learned potential (PET-OMat) chose its cut and starting positions, from which r²SCAN relaxed it, with its middle held. A reconstruction may have been missed, and no other thickness was tried.", "The remaining notes are on the crystal's structure and ground state.", "r²SCAN can give a metal moments that are too large, or that the real one lacks, and can choose the wrong order."], "caution": "Some of these results are doubtful; see the notes after them.", "values": {"mean_surface_energy_J_per_m2": 2.81, "work_function_eV": [4.4, 4.04], "mean_tensile_surface_stress_averaged_over_directions_N_per_m": 2.1, "outer_atoms_move_out_from_slab_middle_A": [{"Co": -0.09}, {"Co": -0.22}], "moment_within_spheres_of_topmost_atoms_μB": [{"Co": 1.81}, {"Co": 1.74}], "their_moment_within_spheres_in_the_crystal_μB": [{"Co": 1.12}, {"Co": 1.12}]}, "structure": {"cell": {"a": 5.718}, "sites": [["Co", "8c", 0.25, 0.25, 0.25], ["V", "4a", 0, 0, 0], ["Ga", "4b", 0.5, 0.5, 0.5]], "relaxed_in": "r²SCAN", "starting_structure": "a measured one from the Crystallography Open Database", "slab": {"atoms": 32, "thickness_A": 13.2, "surface_cell": {"a": 4.04, "b": 7.0, "gamma": 90.0}}}, "ground_state": {"method": "r²SCAN", "program": "dft", "energy_above_hull_meV_per_atom": 0, "magnetic_order": "ferromagnetic"}, "notes_on_the_results": {"notes": ["The slab was started in the crystal's magnetic order, and no other was tried, but the spins of some Co atoms near a face turned over.", "Another cut of this face gives 2.91 J/m², as the mean of its two sides.", "Another cut of this face gives 2.84 J/m²."]}, "run_times": {"this_property": ["The learned potential PET-OMat, first guess at the structure, which DFT may not use (4 atoms): 7 s on 4 vCPUs (AMD EPYC).", "The learned potential PET-OMat, screening and relaxations of candidate slabs, 3 runs (at most 96 atoms): from 22 s (1 face) to 55 s (7 faces) on 16 vCPUs, summing to 1.7 min.", "r²SCAN relaxation in a fixed cell, 4 runs (spin-polarised, cell with vacuum): from 25 s (16 atoms, 81 k-points, 4 steps) to 2.4 min (32 atoms, 54 k-points, 7 steps) on 16 vCPUs (AMD EPYC), summing to 5.9 min.", "r²SCAN single point, 8 runs (spin-polarised): from 33 s (16 atoms, 196 k-points, cell with vacuum) to 5.8 min (32 atoms, 112 k-points, cell with vacuum) on 16 vCPUs (AMD EPYC), summing to 15 min.", "r²SCAN single point, 3 runs (4 atoms, spin-polarised): from 61 s (4,508 k-points) to 2.1 min (4,620 k-points) on 4 vCPUs (AMD EPYC), summing to 4.4 min.", "r²SCAN relaxation in a fixed cell, with its SCF unconverged, 2 runs (spin-polarised, cell with vacuum): 3.5 min (16 atoms, 81 k-points) and 25 min (32 atoms, 54 k-points) on 16 vCPUs (AMD EPYC).", "r²SCAN relaxation in a fixed cell (16 atoms, 81 k-points, spin-polarised, cell with vacuum, 5 steps): 9.0 min on 16 vCPUs (AMD EPYC).", "r²SCAN relaxation in a fixed cell (32 atoms, 54 k-points, spin-polarised, cell with vacuum, 8 steps): 87 min on 32 vCPUs (AMD EPYC).", "Together these used 63 vCPU-hours.", "These runs were for 6 cuts of its faces together."]}}